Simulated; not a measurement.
{"formula": "LiZnPO4", "space_group": "Pna2_1", "property": "Seebeck coefficient against doping and temperature", "of": {"carriers": "electrons"}, "method": {"name": "Boltzmann equation at a constant relaxation time, on r²SCAN's bands with spin–orbit coupling", "program": "The DFT code and BoltzTraP2 26.3.1", "known_error": "In our only tests with gaps over 1 eV in r²SCAN, on three oxides and TiCoSb, whose gaps reach 2.2 eV, it fell short of all 14 measured coefficients, typically by a third. Our checks add no k-points between the lines that a note describes, so a value can occasionally be off by several times what they show, above all where many bands cross near an edge, as in a supercell."}, "notes": ["Each mass is that of one parabolic band with as many electrons and the same conductivity or Seebeck coefficient.", "The values without an axis are for grains of all orientations side by side.", "While one sign of carrier conducts, the coefficient depends on how the relaxation time changes with energy, and not on its length. The second set of values has scattering in proportion to the density of states, which in doped crystals missed measurements by more, nearly always falling short, and sometimes had the wrong sign.", "The highest power factor is sought among the dopings of 10¹⁷ to 10²¹ per cm³ that give the coefficient the carriers' own sign, and leave the Fermi level within 0.5 eV of the gap.", "Doping only moves the Fermi level in the static crystal's bands, which is crude at 10²¹ per cm³. Phonon drag and polarons are left out, and whether the crystal can be so doped or so heated isn't calculated.", "The remaining notes are on the crystal's structure and ground state.", "The gap in r²SCAN is typically 20 to 30% too narrow, by our tests."], "structure": {"cell": {"a": 10.007, "b": 4.96, "c": 6.652}, "sites": [["Li", "4a", 0.1546, 0.1848, 0], ["Zn", "4a", 0.1551, 0.1851, 0.5004], ["P", "4a", 0.0935, 0.6833, 0.7502], ["O", "4a", 0.0559, 0.2433, 0.2519], ["O", "4a", 0.1143, 0.3749, 0.7492], ["O", "4a", 0.1594, 0.7988, 0.5588], ["O", "4a", 0.1603, 0.8003, 0.94]], "relaxed_in": "r²SCAN", "starting_structure": "a calculated one from the Materials Project"}, "values": {"net_doping_per_cm3": [1e+18, 1e+19, 1e+20, 1e+21], "seebeck_coefficient_microvolt_per_K": {"300 K": [-413, -221, -73, null], "600 K": [-503, -307, -131, null], "900 K": [-556, -359, -174, null]}, "seebeck_coefficient_with_scattering_by_density_of_states_microvolt_per_K": {"300 K": [-368, -180, -48, null], "600 K": [-456, -262, -94, null], "900 K": [-508, -311, -131, null]}, "seebeck_coefficient_by_axis_microvolt_per_K": {"a": {"300 K": [null, null, -72, null], "600 K": [-503, -307, -131, null], "900 K": [-556, -359, -174, null]}, "b": {"300 K": [-413, -221, -73, null], "600 K": [-503, -307, -131, null], "900 K": [-556, -359, -174, null]}, "c": {"300 K": [-413, -221, -73, null], "600 K": [-503, -307, -131, null], "900 K": [-556, -360, -174, null]}}, "conductivity_over_relaxation_time_1e18_per_ohm_m_s": {"300 K": [0.052, 0.52, 5.0, null], "600 K": [0.051, 0.51, 4.9, null], "900 K": [0.049, 0.49, 4.8, null]}, "conductivity_over_relaxation_time_by_axis_1e18_per_ohm_m_s": {"a": {"300 K": [null, null, 5.0, null], "600 K": [0.05, 0.5, 4.9, null], "900 K": [0.049, 0.49, 4.8, null]}, "b": {"300 K": [0.052, 0.52, 5.1, null], "600 K": [0.051, 0.51, 5.0, null], "900 K": [0.05, 0.5, 4.9, null]}, "c": {"300 K": [0.052, 0.52, 5.0, null], "600 K": [0.051, 0.51, 4.9, null], "900 K": [0.049, 0.49, 4.8, null]}}, "fermi_level_above_the_conduction_band_bottom_eV": {"300 K": [-0.06, 0.01, 0.14, null], "600 K": [-0.17, -0.05, 0.12, null], "900 K": [-0.31, -0.12, 0.1, null]}, "conductivity_mass_in_electron_masses": {"300 K": [0.54, 0.54, 0.56, null], "600 K": [0.56, 0.56, 0.57, null], "900 K": [0.57, 0.57, 0.58, null]}, "seebeck_mass_in_electron_masses": {"300 K": [0.53, 0.53, 0.54, null], "600 K": [0.54, 0.54, 0.54, null], "900 K": [0.54, 0.54, 0.55, null]}, "highest_power_factor_over_relaxation_time_1e10_W_per_m_K2_s": {"300 K": 3.0, "600 K": 8.4, "900 K": 15}, "doping_at_that_power_factor_per_cm3": {"300 K": 4e+19, "600 K": 1e+20, "900 K": 2e+20}, "seebeck_coefficient_at_that_power_factor_microvolt_per_K": {"300 K": -129, "600 K": -133, "900 K": -134}, "gap_of_these_bands_eV": 4.93}, "ground_state": {"method": "r²SCAN", "program": "dft", "energy_above_hull_meV_per_atom": 0, "magnetic_order": "none"}, "notes_on_the_results": {"notes": ["The bands have a gap of 4.93 eV, against a gap of 4.93 eV without spin–orbit coupling.", "Within 0.3 eV of their bottom, the conduction bands have minima at Γ (one valley).", "The sums count the calculated bands' states within 1.2 eV of the band edges, with BoltzTraP2's limit on the Fermi function's argument (fd._FD_XMAX) set to 60. For the second set, our script finds the mean squared velocity at each energy in bins of 0.005 meV, on up to eight randomly shifted k-meshes.", "BoltzTraP2 interpolated the bands from 366 k-points that symmetry leaves distinct, and misses further points near the edges by about 1 meV. The crystal's lattice planes lie up to 10.0 Å apart, so each k-point near a band edge was put on a line of 12 across the zone, at right angles to those planes. As a check, the sums were repeated with lines of half as many, and with a Fourier series that is smoother from one line to the next, each time with other random shifts. That changes the given tables of Seebeck coefficients and conductivities by 5% or less, with a coefficient's size taken as at least 86 μV/K and at most 500. Any that it changes by over 5%, or doesn't give, is null, as is an axis's coefficient wherever its conductivity is. So is any mass or power factor that rests on one, or itself changes by over 10%, or whose best doping isn't settled.", "A Seebeck coefficient is also null where the Fermi level would lie over 0.5 eV beyond the gap, which wasn't calculated."]}, "run_times": {"this_property": ["r²SCAN+SOC single point with band energies, 3 runs (28 atoms, 36 k-points): from 23 s (bands at 25 k-points) to 95 s (bands at 100 k-points) on 16 vCPUs (AMD EPYC), summing to 2.5 min.", "r²SCAN+SOC single point with band energies, 2 runs (28 atoms, 36 k-points): 1.8 min (bands at 125 k-points) and 2.7 min (bands at 124 k-points) on 16 vCPUs (Intel Xeon).", "BoltzTraP2, band interpolation and Boltzmann transport, 3 runs (28 atoms, 32 bands): from 42 s to 50 s (both of those: 366 irreducible k-points) on 4 vCPUs (AMD EPYC), summing to 2.3 min.", "BoltzTraP2, band interpolation and search for valleys (28 atoms, 32 bands, 123 irreducible k-points): 3 s on 4 vCPUs (AMD EPYC).", "Together these used 2.0 vCPU-hours."]}}